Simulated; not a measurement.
{"formula": "CoSbSe3", "space_group": "Pnma", "property": "orbital make-up of the electronic states", "method": {"name": "r²SCAN+rVV10, with Löwdin's projections of the states", "program": "our DFT code", "known_error": "In our tests on 61 crystals, our DFT code and VASP agreed within 0.05 eV on a centre and 1 point on a share nine times in ten, but another choice of orbitals often changes a share by 10 to 60% of itself, and typically moves a centre by 0.1 eV, or by 0.3 for an early metal's d and 0.7 for a metal's p."}, "notes": ["Our DFT code projects the states on free atoms' orbitals, made orthogonal by Löwdin's method, and our own script averages over energy, so counts and shares are approximate.", "A shell's centre is the mean energy of the middle 80% of its filled states, over all its element's atoms, and its marks are the means around their 10% and 90% points. Its count includes its share of the bonds, so a formally empty shell has one too.", "Energies are from the valence-band top, and states are counted down to −12 eV, or −17 for Sb 5s, Sb 5p and Se 4p. A shell may have gaps between its marks, so its centre is a mean and needn't be a level. Weight in a distant band can pull a mark far out, and the centre too.", "The shares of the highest filled and the lowest empty state are means over any states that are degenerate with them. Those within 0.3 eV can differ, since a flatter band nearby can outweigh that state.", "The rest of the states lies in shells that aren't named, such as most elements' outer s, or in no orbital, as between the atoms. Most metals' empty p shells aren't projected on, so their neighbours' counts and shares take in part of that weight.", "These states are calculated without spin–orbit coupling, which would split Sb 5p and Se 4p."], "caution": "The crystal's structure or ground state is in some doubt; see the notes after the results.", "values": {"filled_shells": {"Co 3d": {"electrons_per_atom": 7.7, "centre_eV": -1.75, "lower_mark_eV": -3.7, "upper_mark_eV": -0.8}, "Sb 5s": {"electrons_per_atom": 1.9, "centre_eV": -8.89, "lower_mark_eV": -13.3, "upper_mark_eV": -2.7}, "Sb 5p": {"electrons_per_atom": 2.6, "centre_eV": null, "lower_mark_eV": null, "upper_mark_eV": -1.3}, "Se 4p": {"electrons_per_atom": 4.4, "centre_eV": -3.49, "lower_mark_eV": -6.3, "upper_mark_eV": -1.0}}, "shares_within_0.3_eV_of_the_valence_band_top_percent": {"Se 4p": 66, "Co 3d": 20, "Sb 5s": 7, "Sb 5p": 4, "the rest": 3}, "shares_within_0.3_eV_of_the_conduction_band_bottom_percent": {"Co 3d": 43, "Se 4p": 27, "Sb 5p": 21, "Sb 5s": 1, "the rest": 9}, "shares_of_the_highest_filled_state_percent": {"Se 4p": 61, "Co 3d": 21, "Sb 5s": 12, "Sb 5p": 4, "the rest": 2}, "shares_of_the_lowest_empty_state_percent": {"Co 3d": 39, "Sb 5p": 28, "Se 4p": 23, "the rest": 10}}, "structure": {"cell": {"a": 8.861, "b": 3.696, "c": 13.015}, "sites": [["Co", "4c", 0.1591, 0.25, 0.0458], ["Sb", "4c", 0.0137, 0.25, 0.6642], ["Se", "4c", 0.1811, 0.25, 0.489], ["Se", "4c", 0.2828, 0.25, 0.2089], ["Se", "4c", 0.4979, 0.25, 0.5988]], "relaxed_in": "r²SCAN+rVV10", "starting_structure": "a calculated one from the Alexandria database"}, "ground_state": {"method": "r²SCAN+rVV10", "program": "our DFT code", "energy_above_hull_meV_per_atom": 24, "magnetic_order": "none"}, "notes_on_the_results": {"notes": ["Part of Sb 5p lies far down, among the s bands, which pull its lower mark down to −11.7 eV, and can pull its centre too, which comes out at −4.49 eV, so neither is given as a value.", "The remaining notes are on the crystal's structure and ground state.", "In r²SCAN+rVV10, a gap as narrow as this crystal's is often half the real one, or less."]}, "run_times": {"this_property": ["Our DFT code, r²SCAN+rVV10 single point with density of states (20 atoms, 96 k-points, 525-point k-mesh for the density of states): 44 s on 16 vCPUs (AMD EPYC)."]}}